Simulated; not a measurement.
{"formula": "FeTiO3", "space_group": "P1", "property": "the gap and the moments in HISS, a hybrid with two range separations", "method": {"name": "a middle-range hybrid, starting from the crystal as relaxed in r²SCAN+U (U = 2.5 eV on Fe and 1.4 eV on Ti)", "program": "dft", "run_in": "HISS", "in_general": "HISS has exact exchange only at middle range (Lucero et al., 2012). Spin–orbit coupling and zero-point motion are left out. Allowing for those, in our tests it usually beat HSE06 in main-group semiconductors above 1.5 eV (tetrahedral ones mostly within 0.3), copper and silver halides, and wide-gap ionic crystals, though there it stays too narrow. Narrower gaps were too wide, and transition-metal oxides' by up to 3 eV. The DFT code gives the levels and the moments, and our own scripts find the band edges among them.", "caveats": ["The authors of HISS fitted its three parameters partly to the band gaps of a small set of solids, and this crystal may have been among them."]}, "notes": ["The DFT code calculated the crystal as relaxed in r²SCAN+U, with no atom moved and in its magnetic order, in HISS, which has exact exchange only at middle range, on PBE: at most 36%, where two electrons are 0.8 Å apart, and none where they meet or are far apart."], "structure": {"cell": {"a": 5.078, "b": 5.108, "c": 5.515, "alpha": 116.76, "beta": 90.01, "gamma": 119.75}, "sites": [["Fe", "1a", 0, 0, 0], ["Fe", "1a", 0.2949, 0.5789, 0.8706], ["Ti", "1a", 0.501, 0.9979, 0.497], ["Ti", "1a", 0.7912, 0.5811, 0.374], ["O", "1a", 0.0818, 0.7764, 0.1919], ["O", "1a", 0.2027, 0.8017, 0.6663], ["O", "1a", 0.426, 0.5145, 0.2059], ["O", "1a", 0.585, 0.4562, 0.6677], ["O", "1a", 0.6946, 0.1242, 0.2058], ["O", "1a", 0.8633, 0.0686, 0.6753]], "relaxed_in": "r²SCAN+U (U = 2.5 eV on Fe and 1.4 eV on Ti)", "starting_structure": "a measured one from the Crystallography Open Database"}, "values": {"band_gap_by_HISS_in_eV": 3.63, "excess_of_the_least_direct_gap_over_the_band_gap_by_HISS_in_eV": 0.06}, "notes_on_the_results": {"notes": ["Band gap (HISS): 3.63 eV, indirect. The least direct gap is 3.69 eV. That is in the zone of the magnetic cell, which is twice as large as the crystal's primitive cell and folds its bands. r²SCAN+U's own gap is 1.99 eV, and its least direct gap is 2.05 eV.", "Moments in HISS: Fe1 3.44 (3.42 before), Fe2 3.44 (3.41 before) μB, with a net moment of 0.00 μB per formula unit."]}, "run_times": {"this_calculation": ["HISS single point with band energies (20 atoms, 32 k-points, bands at 1 k-point, spin-polarised): 22 min on 16 vCPUs (AMD EPYC)."]}}